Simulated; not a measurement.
{"formula": "Np(PO4)Cl", "space_group": "C2/m", "property": "relaxed structure and formation energy", "method": {"name": "r²SCAN+U (U = 1 eV on Np)", "program": "dft", "known_error": "On 18 oxides and halides of Np and Pu in our tests, each left out of the fit of its elements' energies, it missed measured formation enthalpies by 0.04 eV per atom on average, but, partly against estimated enthalpies, it put some halides 0.05 to 0.27 too low."}, "notes": ["A learned potential took the relaxation's first steps, and DFT finished it. No distortion of lower symmetry was looked for, except any that an order of spins or orbitals brings, so the crystal may be unstable against one.", "The values with spin–orbit coupling rest on a further run, with no atom moved and the spins started along c. All the others leave it out.", "The hull is built from a list of measured and predicted phases of these elements, in the same method. Most of those were relaxed by a learned potential and then loosely by DFT, which in a few left the potential's cell as it was.", "The energies of the metals with a U, and of O₂, F₂ and Cl₂, each have a shift that is fitted to measured formation enthalpies.", "In our tests on halides, partly against estimated enthalpies, the method favoured trivalent Np too much, by up to 0.25 eV per atom, which bears on the energy above the hull.", "A label such as O1 counts that element's sites, in the structure's order.", "The formation energy is relative to Np's fitted energy, black P (measured enthalpies usually start from red P or else from white P, which lies higher), O₂'s fitted energy and Cl₂'s fitted energy.", "Our list of phases has no other structure of this formula, so none was compared.", "The moments on neptunium are the spins alone, without the orbital moment, which opposes the spin and is usually as large or larger. The real moments on neptunium, and their order, may be quite different, or they may vanish.", "Neptunium has no stable isotope, so this crystal is radioactive.", "Its gap is called direct or indirect in the zone of the magnetic cell, which is twice as large as the crystal's primitive cell and folds its bands.", "The formation energy isn't corrected for spin–orbit coupling.", "In our tests on NpO₂ and PuO₂, the gap in r²SCAN+U was 0.9 to 1.4 eV too narrow (against the measured gaps in McCleskey et al., J. Appl. Phys. 113, 013515, 2013).", "r²SCAN+U can choose the wrong magnetic order, or give one to a crystal that really has none."], "caution": "Some of these results are doubtful; see the notes after them.", "structure": {"cell": {"a": 9.715, "b": 6.899, "c": 6.486, "beta": 104.1}, "sites": [["Np", "4i", 0.2361, 0, 0.1523], ["P", "4i", 0.3649, 0, 0.7372], ["O", "4i", 0.2882, 0, 0.5027], ["O", "4i", 0.4757, 0, 0.2329], ["O", "8j", 0.1855, 0.3253, 0.1468], ["Cl", "4i", 0.0215, 0, 0.7616]], "relaxed_in": "r²SCAN+U (U = 1 eV on Np)", "before_relaxation": {"source": "a calculated one from the Alexandria database", "space_group": "C2/m", "cell": {"a": 9.75, "b": 6.949, "c": 6.534, "beta": 104.31}, "sites": [["Np", "4i", 0.2364, 0, 0.1513], ["P", "4i", 0.3635, 0, 0.736], ["O", "4i", 0.2885, 0, 0.4998], ["O", "4i", 0.4759, 0, 0.2312], ["O", "8j", 0.188, 0.3248, 0.1496], ["Cl", "4i", 0.0198, 0, 0.7649]]}}, "values": {"formation_energy_eV_per_atom": -2.866, "energy_above_hull_meV_per_atom": 0, "band_gap_eV": 2.11, "gap_is_direct": false, "least_direct_gap_eV": 2.16, "density_g_per_cm3": 5.79, "volume_Å3_per_atom": 15.06, "magnetic_order": "antiferromagnetic", "kind_of_order_is_decided_in_this_method": true, "net_moment_μB_per_formula_unit": 0.0, "band_gap_with_spin_orbit_eV": 2.04, "dimensions_of_bonding": 3, "is_polar": false, "nearest_neighbours_Å": {"P–O": 1.51, "Np–O": 2.2, "Np–Cl": 2.69}, "neighbours": {"Np": "6 O at 2.20 to 2.55 Å and 2 Cl at 2.69 and 2.86 Å", "P": "4 O (1 at 1.51, 1 at 1.52 and 2 at 1.56 Å)", "O1": "1 P at 1.52 Å and 1 Np at 2.20 Å", "O2": "1 P at 1.51 Å and 1 Np at 2.26 Å", "O3": "1 P at 1.56 Å and 2 Np at 2.30 and 2.55 Å", "Cl": "2 Np at 2.69 and 2.86 Å (109° apart)"}, "lowest_mixture_of_other_formulas": [{"formula": "Np2O(PO4)2", "space_group": "Cmce", "share_of_atoms": 0.464, "formation_energy_eV_per_atom": -3.08, "structure_is_by_analogy": true}, {"formula": "NpP2O7", "space_group": "P2_1/c", "share_of_atoms": 0.357, "formation_energy_eV_per_atom": -2.881, "structure_is_by_analogy": true}, {"formula": "NpCl4", "space_group": "C2/m", "share_of_atoms": 0.179, "formation_energy_eV_per_atom": -2.055, "structure_is_by_analogy": true}], "energy_above_that_mixture_meV_per_atom": -40}, "notes_on_the_results": {"notes": ["Through its 6 O and 2 Cl, Np shares edges with 3 Np and 1 P, and corners with 4 P. Through its 4 O, P shares an edge with 1 Np, and corners with 4 Np.", "The NpCl₄ in the mixture lies 8 meV per atom below a measured form, which is in space group I4_1/amd (COD 4031207).", "Occupations of the f shells' natural orbitals, out of 1 for each spin, with U = 1 eV on Np: Np, majority 1.00, 0.99 × 2, 0.12, 0.10, 0.08, 0.04 and minority 0.09, 0.07, 0.06, 0.04 × 2, 0.03, 0.02. These 5f orbitals are found without spin–orbit coupling, which would mix them, so the real states are combinations of them.", "The electrons with a U may settle in several states, and this is the lowest that a search found in this cell."]}, "run_times": {"relaxation_and_ground_state": ["The learned potential PET-OMat, first guess at the structure, which DFT may not use (14 atoms): 7 s on 4 vCPUs (AMD EPYC).", "r²SCAN+U single point, 16 runs: from 11 s (14 atoms, 30 k-points, light settings) to 63 s (14 atoms, 48 k-points, spin-polarised) on 4 vCPUs, summing to 7.1 min.", "r²SCAN+U single point, 7 runs (spin-polarised): from 11 s (28 atoms, 18 k-points, light settings) to 73 s (28 atoms, 96 k-points) on 16 vCPUs (Intel Xeon), summing to 3.8 min.", "r²SCAN+U search for the lowest filling of the orbitals, 2 runs (spin-polarised, light settings): 29 s (14 atoms, 18 k-points) and 31 s (28 atoms, 9 k-points) on 4 vCPUs (Intel Xeon).", "r²SCAN+U relaxation (14 atoms, 48 k-points, spin-polarised, 9 steps): 81 s on 16 vCPUs (Intel Xeon).", "r²SCAN+U single point with band energies, 3 runs (28 atoms, spin-polarised): from 37 s (18 k-points, bands at 11 k-points) to 1.7 min (96 k-points, bands at 79 k-points) on 16 vCPUs (Intel Xeon), summing to 3.5 min.", "r²SCAN+U+SOC single point with band energies (28 atoms, 18 k-points, bands at 11 k-points): 7.0 min on 16 vCPUs (Intel Xeon).", "Together these used 4.7 vCPU-hours."]}}